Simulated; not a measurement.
{"formula": "La2Rh2Ge", "space_group": "C2/c", "property": "relaxed structure and formation energy", "method": {"name": "r²SCAN", "program": "dft", "known_error": "On alloys and other crystals with few anions or none in our tests, it missed measured formation enthalpies by 0.05 eV per atom and volumes by 1.5% on average. Its competing phases and elements may have used any of our builds. Put on one zero, their energies agreed within 0.13 meV per atom in nine of ten, but about one magnetic run in fifty ended in another state."}, "notes": ["A learned potential took the relaxation's first steps, and DFT finished it. No distortion of lower symmetry was looked for, except any that an order of spins or orbitals brings, so the crystal may be unstable against one.", "The hull is built from a list of measured and predicted phases of these elements, in the same method. Most of those were relaxed by a learned potential and then loosely by DFT, which in a few left the potential's cell as it was.", "In our tests the cohesive energies of 22 transition metals missed by 0.4 eV per atom on average, and a compound carries its elements' errors in proportion.", "The states at the Fermi level are averaged over about 0.1 eV.", "The formation energy is relative to double hcp La, fcc Rh and diamond Ge.", "Our list of phases has no other structure of this formula, so none was compared."], "structure": {"cell": {"a": 10.1, "b": 5.599, "c": 7.996, "beta": 104.91}, "sites": [["La", "8f", 0.1476, 0.1541, 0.1483], ["Rh", "8f", 0.1293, 0.3709, 0.5039], ["Ge", "4e", 0, 0.6397, 0.25]], "relaxed_in": "r²SCAN", "before_relaxation": {"source": "a calculated one from the Alexandria database", "space_group": "C2/c", "cell": {"a": 10.096, "b": 5.637, "c": 8.03, "beta": 104.83}, "sites": [["La", "8f", 0.1471, 0.1519, 0.1481], ["Rh", "8f", 0.1303, 0.3701, 0.5039], ["Ge", "4e", 0, 0.6412, 0.25]]}}, "values": {"formation_energy_eV_per_atom": -0.89, "energy_above_hull_meV_per_atom": 40, "cohesive_energy_eV_per_atom": 5.41, "band_gap_eV": 0.0, "states_at_fermi_level_per_eV_per_atom": 0.69, "unenhanced_sommerfeld_coefficient_mJ_per_K2_per_mol_of_atoms": 1.62, "density_g_per_cm3": 8.46, "volume_Å3_per_atom": 21.85, "magnetic_order": "none", "dimensions_of_bonding": 3, "is_polar": false, "nearest_neighbours_Å": {"Rh–Ge": 2.59, "La–Rh": 2.89}, "neighbours": {"La": "6 Rh at 2.89 to 3.24 Å, 4 Ge (1 at 3.30, 1 at 3.35 and 2 at 3.44 Å) and 5 La at 3.61 to 3.75 Å", "Rh": "2 Ge at 2.59 and 2.63 Å, 2 Rh at 2.80 and 2.97 Å and 6 La at 2.89 to 3.24 Å", "Ge": "4 Rh (2 at 2.59 and 2 at 2.63 Å) and 8 La (2 at 3.30, 2 at 3.35 and 4 at 3.44 Å) [distorted icosahedron]"}, "lowest_mixture_of_other_formulas": [{"formula": "La4Rh4Ge3", "space_group": "C2/c", "share_of_atoms": 0.733, "formation_energy_eV_per_atom": -0.973, "structure_is_by_analogy": true}, {"formula": "LaRh", "space_group": "P6_3/mmc", "share_of_atoms": 0.267, "formation_energy_eV_per_atom": -0.812, "structure_is_from": "Alexandria"}], "energy_above_that_mixture_meV_per_atom": 40}, "notes_on_the_results": {"notes": ["The relaxed crystal is itself among the listed phases, one from Alexandria.", "No lower state came from starting with parallel or opposed spins."]}, "run_times": {"relaxation_and_ground_state": ["The learned potential PET-MAD, first guess at the structure, which DFT may not use (10 atoms): 9 s on 4 vCPUs (AMD EPYC).", "r²SCAN single point, 3 runs (10 atoms): from 16 s (192 k-points, light settings) to 20 s (48 k-points, spin-polarised) on 4 vCPUs (AMD EPYC), summing to 55 s.", "r²SCAN single point, 9 runs: from 11 s (10 atoms, 192 k-points, spin-polarised, light settings) to 33 s (20 atoms, 120 k-points, spin-polarised, light settings) on 16 vCPUs, summing to 2.7 min.", "r²SCAN relaxation (10 atoms, 192 k-points, 7 steps): 21 s on 16 vCPUs (AMD EPYC).", "r²SCAN single point with band energies (10 atoms, 200 k-points, bands at 297 k-points): 22 s on 16 vCPUs (AMD EPYC).", "Together these used 59 vCPU-minutes."]}}